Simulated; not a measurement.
{"formula": "Y2Ni5Zn12", "space_group": "R-3m", "property": "orbital make-up of the electronic states", "method": {"name": "r²SCAN, with Löwdin's projections of the states", "program": "our DFT code", "known_error": "In our tests on 61 crystals, our DFT code and VASP agreed within 0.05 eV on a centre and 1 point on a share nine times in ten, but another choice of orbitals often changes a share by 10 to 60% of itself, and typically moves a centre by 0.1 eV, or by 0.3 for an early metal's d and 0.7 for a metal's p."}, "notes": ["Our DFT code projects the states on free atoms' orbitals, made orthogonal by Löwdin's method, and our own script averages over energy, so counts and shares are approximate.", "A shell's centre is the mean energy of the middle 80% of its filled states, over all its element's atoms, and its marks are the means around their 10% and 90% points. Its count includes its share of the bonds, so a formally empty shell has one too.", "In our tests against measurement (in arXiv:1505.05245 and arXiv:2007.11150), r²SCAN put the d states of Zn and Cd 1.6 to 3.2 eV too high.", "Energies are from the Fermi level, and states are counted down to −12 eV, or −17 for Y 4d and Zn 3d. A shell may have gaps between its marks, so its centre is a mean and needn't be a level. Weight in a distant band can pull a mark far out, and the centre too.", "Densities of states are of both spins, and are converged to about 5%, except beside narrow peaks and in dips. Those at the Fermi level are averaged over about 0.1 eV, so beside a steep edge they take in its tail.", "The d shell of Y is wide enough to take in part of the neighbours' states, so its weight in the filled states and at the Fermi level can be too high."], "caution": "Some of these results are doubtful; see the notes after them.", "values": {"filled_shells": {"Y 4d": {"electrons_per_atom": 2.7, "centre_eV": -2.36, "lower_mark_eV": -6.7, "upper_mark_eV": -0.3}, "Ni 3d": {"electrons_per_atom": 9.0, "centre_eV": -1.74, "lower_mark_eV": -3.0, "upper_mark_eV": -0.6}, "Zn 3d": {"electrons_per_atom": 10.0, "centre_eV": -7.56, "lower_mark_eV": -8.2, "upper_mark_eV": -7.0}}, "states_at_the_fermi_level_per_eV_per_atom": 0.51, "mean_states_per_eV_per_atom_in_ranges_from_the_fermi_level": {"−1.5 to 0 eV": 0.82, "−0.3 to 0 eV": 0.52, "0 to 0.3 eV": 0.51, "0 to 1.5 eV": 0.37}, "shares_at_the_fermi_level_percent": {"Ni 3d": 39, "Y 4d": 20, "Zn 3d": 1, "the rest": 40}, "states_at_the_fermi_level_per_eV_per_atom_of_its_element": {"Y 4d": 0.99, "Ni 3d": 0.75, "Zn 3d": 0.012}}, "structure": {"cell": {"a": 8.695, "c": 12.5}, "sites": [["Y", "6c", 0, 0, 0.3305], ["Ni", "6c", 0, 0, 0.1011], ["Ni", "9d", 0.5, 0, 0.5], ["Zn", "18f", 0.2851, 0, 0], ["Zn", "18h", 0.1618, 0.8382, 0.1819]], "relaxed_in": "r²SCAN", "starting_structure": "a calculated one from the Alexandria database"}, "ground_state": {"method": "r²SCAN", "program": "our DFT code", "energy_above_hull_meV_per_atom": 34, "magnetic_order": "none"}, "notes_on_the_results": {"notes": ["Within 1.5 eV of the Fermi level the density of states, per eV and atom and averaged over about 0.1 eV, is highest (1.20) at −0.80 eV. It stays above half of that from −2.68 to −0.38 eV, which reaches beyond those 1.5 eV. Within 1.5 eV of the Fermi level it is lowest (0.24) at the upper end of that range.", "The rest of the states lies in shells that aren't named, such as most elements' outer s, or in no orbital, as between the atoms. At the Fermi level it is so large that the named shells are a poor description. Most metals' empty p shells aren't projected on, so their neighbours' counts and shares take in part of that weight."]}, "run_times": {"this_property": ["Our DFT code, r²SCAN single point with density of states (19 atoms, 6×6×6 k-mesh, 10×10×10 k-mesh for the density of states): 49 s on 16 vCPUs (Intel Xeon)."]}}